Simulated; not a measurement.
{"formula": "LaV2O6(IO3)", "space_group": "Pbcm", "property": "point defect", "of": {"defect": "Cl on O's site", "site": ["O", "4d", 0.4773, 0.9953, 0.25]}, "method": {"name": "HSE06 supercell at one k-point, with the atoms held where r²SCAN left them after a search in PBEsol, and corrected for its size", "program": "VASP 6.6.1, with our DFT code for the band gap and the permittivities, and pydefect 0.10.1 for the correction"}, "notes": ["The remaining notes are on the crystal's structure and ground state.", "In our tests on thirteen oxides of pentavalent V, the gap in r²SCAN was from 13% narrower than the measured one to 30% wider, and more often wider."], "caution": "Some of these results are doubtful; see the notes after them.", "values": {"stable_charges": null, "transition_levels": null}, "structure": {"cell": {"a": 7.105, "b": 14.63, "c": 7.285}, "sites": [["La", "4d", 0.1521, 0.0485, 0.25], ["V", "4c", 0.4726, 0.25, 0], ["V", "4d", 0.1789, 0.7711, 0.25], ["I", "4d", 0.2961, 0.4421, 0.25], ["O", "4c", 0.7442, 0.25, 0], ["O", "4d", 0.0095, 0.6951, 0.25], ["O", "4d", 0.0833, 0.8735, 0.25], ["O", "4d", 0.4619, 0.7768, 0.25], ["O", "4d", 0.4773, 0.9953, 0.25], ["O", "8e", 0.1761, 0.5082, 0.0718], ["O", "8e", 0.3404, 0.1591, 0.0416]], "relaxed_in": "r²SCAN", "starting_structure": "a measured one from the Crystallography Open Database"}, "ground_state": {"method": "r²SCAN", "program": "our DFT code", "energy_above_hull_meV_per_atom": 0, "magnetic_order": "none"}, "notes_on_the_results": {"notes": ["Charges from +1 to −3 were calculated, in a supercell of 104 atoms whose images lie 10.2 Å apart. There, at one mean-value k-point, away from Γ, VASP relaxed 21 defect structures with PBEsol, and then, with r²SCAN, the best at each charge that the defect held. A relaxation stops, often at its first step in the second functional, once it is predicted to gain under 4 meV more in the first or 8 meV in the second, and that gain is counted. One that runs out of steps may have up to 50 meV left. The size correction (after Kumagai and Oba) uses a static permittivity of 12 to 22 by axis. Of three sites it is on the one that is lowest at a charge of +1, by 0.52 and 1.67 eV in PBEsol. Its other charges were started only there, and on another site its levels may differ. Of the seven sites that O has, only three were calculated.", "VASP then ran HSE06 on five of the defect's structures and on the perfect cell, with the atoms held. Those are the states that were stable in r²SCAN or might become so, and the hybrid hasn't tested any other charge. The valence-band top is the perfect cell's highest level, moved by r²SCAN's step from its k-point to the true top, and the gap of 4.0 eV is HSE06's by our DFT code. These values leave out spin–orbit coupling, which hardly changes the ground state's gap.", "Its levels in HSE06 aren't settled, since not every run finished soundly.", "Counting from the valence-band top, the study from r²SCAN's energies, in the same gap, has (+1/−1) at 2.98 eV; (−1/−2) at 3.65 eV. Not all of that study's levels are settled.", "These further numbers aren't settled. By HSE06's own states, at +1, 0, −1 and −2, (+1/−1) lies 0.88 eV below the conduction-band bottom, and (−1/−2) lies 0.74 eV below the conduction-band bottom."], "on_the_method": {"known_error": "Twenty donors' levels were 0.13 eV from measured ones on average, but the eight deeper than 0.1 eV were 0.3 off and the worst 1.2."}}, "run_times": {"this_property": ["Our DFT code, r²SCAN single point (52 atoms, 18 k-points): 28 s on 4 vCPUs (AMD EPYC).", "Our DFT code, HSE06 single point with band energies (52 atoms, 18 k-points, bands at 1 k-point): 7.7 min on 32 vCPUs (AMD EPYC).", "Our DFT code, r²SCAN single point with band energies (52 atoms, 24 k-points, bands at 4 k-points): 16 s on 16 vCPUs (AMD EPYC).", "Our DFT code, r²SCAN DFPT Γ-point phonons, permittivity and Born charges with their ground state (52 atoms, 24 k-points, further k-points of its own for the field's response): 6.4 min on 16 vCPUs (AMD EPYC).", "pydefect, finite-size charge corrections, 25 runs: 2 to 4 s each on 4 vCPUs, summing to 65 s.", "Its runs, timed or not, include those on the perfect crystal, and the semilocal search for the defect's structures."]}}